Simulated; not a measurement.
{"material": "amorphous Hf₀.₈Mg₀.₂O₁.₈ on Si", "family": "amorphous insulators on silicon, germanium and other cubic channels", "design": {"channel": "Si", "host": "Hf", "guest": "Mg", "share": 0.2, "nitrogen": 0}, "what": "one periodic stack of amorphous Hf₀.₈Mg₀.₂O₁.₈ and Si(001), with two interfaces", "formula": "Hf32Mg8O88Si88", "method": "A stack is periodic, with two abrupt interfaces on Si(001), and has no native oxide, interlayer, hydrogen or fixed charge. The insulator has just enough extra anions to take the electrons of the faces' cut bonds. The insulator was melted and quenched between the faces by the learned potential PET-MAD, with every mass set to 25 u, under restraints that keep the channel whole, its back bonds free of anions, the anions apart and the film unpolarised. Then r²SCAN relaxed it for up to about eight steps at one k-point, with the channel's inner planes held, and lined up the two sides by the potentials at their atoms. The insulator's edges are medians over 6 cells of the glass alone, which PET-MAD quenched and r²SCAN relaxed. They are from PBE0 with 1/ε∞ of exact exchange, in one snapshot of PET-MAD's zero-point and 300 K vibrations. The channel's edges are HSE06's at r²SCAN's lattice, with the valence edge raised as spin–orbit coupling raises r²SCAN's. The code is our DFT code, but for the channel's lattice and spin–orbit shift and the glass's ε∞, which are VASP's.", "check_against_measurements": {"summary": "This method failed its check, against internal photoemission from one group on 12 channels and photoemission from seven groups on silicon. Between channels, a change in the insulator's conduction edge over the channel's valence edge was 0.68 eV off (root mean square), where 0.5 was allowed and predicting no change gives 0.70. A change of insulator was 0.69 eV off for electrons, against 0.64, and 0.87 for holes, against 0.92. Without silica, both were about twice as far off as predicting no change. Against internal photoemission, the conduction edges of insulators other than silica lay 0.5 eV too low on silicon, on average, and 0.5 eV too high on germanium. Barriers for holes were 0.7 eV too high on average, and Al₂O₃'s and HfO₂'s on silicon 0.9 to 2.3 eV too high. Nine of the alloy channels weren't compared, SiGe among them. The channel's gap, which the barrier for electrons subtracts, is unchecked, as are the density, the permittivity and the bonds.", "properties": {}}, "caveats": ["The potential feels no long-range field, and it sets where the ions near the interface end up, and so the interface's dipole. Melting eight pairs again in r²SCAN moved their mean barriers by up to 0.7 eV, and the standard errors leave that out.", "A stack has a gap if r²SCAN gives it over 0.3 eV at its one k-point. The others are averaged in, and the mean is unsound if they are the majority.", "By our own rule, a cell is partly crystallised if its cations' strongest Bragg peak is over half a perfect crystal's. Glassy ones have 0.15 to 0.4 of it, and some lie between.", "The hybrid's gaps of these glasses can miss those of real films by about 2 eV either way. Silica's is 9.9 eV against a measured 8.9 (Afanas'ev and Stesmans, 2000)."], "against_photoemission": "This very pair wasn't compared. In the check's HfO₂ on Si, the insulator's conduction edge over the channel's valence edge is 0.65 eV below the median of 3 series of measurements (whose values span 0.1 eV), and the barrier for holes is 1.12 eV above the median of 6 series of measurements (whose values span 0.6 eV). In the check's Hf₀.₉Si₀.₁O₂ on Si, the insulator's conduction edge over the channel's valence edge is 0.25 eV below one group's measured value, and the barrier for holes is 0.63 eV above one group's measured value. This design may miss by another amount.", "this_stack": {"electron_barrier_ev": 2.016, "hole_barrier_ev": 3.056, "r2scan_gap_at_one_k_point_ev": 1.263}, "mean_of_all_stacks": {"electron_barrier_ev": 1.671, "hole_barrier_ev": 3.401, "percent_with_a_gap": 90.0}, "partly_crystallised": false, "strongest_bragg_peak_of_the_cations": 0.285, "mean_atom_of_the_channel_faces": {"bonds_to_insulator_anions": 2.0, "bonds_to_insulator_cations": 0.062, "bonds_along_the_face": 0.0, "share_with_under_four_bonds": 0.0}, "largest_force_left_ev_angstrom": 0.132, "quench_ps": 13.8, "structure_from_learned_potential": {"lattice_angstrom": [[10.88, 0.0, 0.0], [0.0, 10.88, 0.0], [0.0, 0.0, 29.352]], "sites_fractional": [["Si", 0.0334, 0.0111, 0.4714], ["Si", 0.2286, 0.2266, 0.4574], ["Si", 0.0291, 0.5148, 0.4635], ["Si", 0.2303, 0.7331, 0.4569], ["Si", 0.4967, 0.0153, 0.4612], ["Si", 0.7154, 0.2205, 0.4716], ["Si", 0.5265, 0.5091, 0.4625], ["Si", 0.7319, 0.7193, 0.4687], ["Si", 0.1235, 0.3731, 0.4144], ["Si", 0.3678, 0.1202, 0.4117], ["Si", 0.1204, 0.8767, 0.4147], ["Si", 0.3769, 0.6152, 0.4184], ["Si", 0.6322, 0.3675, 0.4181], ["Si", 0.8732, 0.1167, 0.4279], ["Si", 0.6259, 0.8714, 0.423], ["Si", 0.8745, 0.6182, 0.42], ["Si", 0.9899, 0.245, 0.3736], ["Si", 0.2458, 0.9952, 0.3678], ["Si", 0.9936, 0.7475, 0.3714], ["Si", 0.2505, 0.4977, 0.3699], ["Si", 0.5002, 0.2499, 0.3706], ["Si", 0.7508, 0.9983, 0.3751], ["Si", 0.4998, 0.75, 0.3731], ["Si", 0.7521, 0.4967, 0.3714], ["Si", 0.125, 0.125, 0.3243], ["Si", 0.375, 0.375, 0.3243], ["Si", 0.125, 0.625, 0.3243], ["Si", 0.375, 0.875, 0.3243], ["Si", 0.625, 0.125, 0.3243], ["Si", 0.875, 0.375, 0.3243], ["Si", 0.625, 0.625, 0.3243], ["Si", 0.875, 0.875, 0.3243], ["Si", 0.0, 0.0, 0.278], ["Si", 0.25, 0.25, 0.278], ["Si", 0.0, 0.5, 0.278], ["Si", 0.25, 0.75, 0.278], ["Si", 0.5, 0.0, 0.278], ["Si", 0.75, 0.25, 0.278], ["Si", 0.5, 0.5, 0.278], ["Si", 0.75, 0.75, 0.278], ["Si", 0.125, 0.375, 0.2317], ["Si", 0.375, 0.125, 0.2317], ["Si", 0.125, 0.875, 0.2317], ["Si", 0.375, 0.625, 0.2317], ["Si", 0.625, 0.375, 0.2317], ["Si", 0.875, 0.125, 0.2317], ["Si", 0.625, 0.875, 0.2317], ["Si", 0.875, 0.625, 0.2317], ["Si", 0.0, 0.25, 0.1853], ["Si", 0.25, 0.0, 0.1853], ["Si", 0.0, 0.75, 0.1853], ["Si", 0.25, 0.5, 0.1853], ["Si", 0.5, 0.25, 0.1853], ["Si", 0.75, 0.0, 0.1853], ["Si", 0.5, 0.75, 0.1853], ["Si", 0.75, 0.5, 0.1853], ["Si", 0.125, 0.125, 0.139], ["Si", 0.375, 0.375, 0.139], ["Si", 0.125, 0.625, 0.139], ["Si", 0.375, 0.875, 0.139], ["Si", 0.625, 0.125, 0.139], ["Si", 0.875, 0.375, 0.139], ["Si", 0.625, 0.625, 0.139], ["Si", 0.875, 0.875, 0.139], ["Si", 0.9995, 0.0011, 0.0908], ["Si", 0.2528, 0.2497, 0.0894], ["Si", 0.0027, 0.4974, 0.0926], ["Si", 0.2518, 0.7468, 0.0943], ["Si", 0.5025, 0.9996, 0.092], ["Si", 0.757, 0.245, 0.0919], ["Si", 0.5031, 0.4964, 0.0922], ["Si", 0.7514, 0.7498, 0.0903], ["Si", 0.1265, 0.3779, 0.043], ["Si", 0.3842, 0.1245, 0.0428], ["Si", 0.1249, 0.8681, 0.0484], ["Si", 0.3766, 0.6224, 0.0479], ["Si", 0.634, 0.3736, 0.0469], ["Si", 0.8806, 0.1256, 0.0407], ["Si", 0.6272, 0.8778, 0.0435], ["Si", 0.8821, 0.6231, 0.0454], ["Si", 0.9838, 0.2779, 0.9943], ["Si", 0.2704, 0.9697, 0.0047], ["Si", 0.0264, 0.7268, 0.9986], ["Si", 0.2374, 0.523, 0.9981], ["Si", 0.5391, 0.2325, 0.9984], ["Si", 0.7374, 0.0146, 0.9947], ["Si", 0.4798, 0.764, 0.0014], ["Si", 0.7724, 0.4827, 1.0], ["Hf", 0.5752, 0.1211, 0.5557], ["O", 0.0196, 0.1967, 0.7336], ["Mg", 0.6702, 0.8866, 0.8302], ["O", 0.4238, 0.2142, 0.5768], ["O", 0.2529, 0.5271, 0.5417], ["O", 0.6938, 0.0613, 0.8498], ["O", 0.5422, 0.3178, 0.7416], ["O", 0.1679, 0.9472, 0.7659], ["O", 0.862, 0.6428, 0.8794], ["O", 0.3203, 0.0252, 0.6744], ["O", 0.0292, 0.4669, 0.8946], ["O", 0.0218, 0.9411, 0.521], ["Hf", 0.7915, 0.6397, 0.8063], ["O", 0.9623, 0.5476, 0.8029], ["O", 0.4811, 0.5083, 0.7868], ["Hf", 0.6284, 0.629, 0.9019], ["Mg", 0.9578, 0.8687, 0.7734], ["Hf", 0.3102, 0.0373, 0.9024], ["O", 0.1676, 0.5709, 0.6248], ["Hf", 0.8697, 0.1432, 0.8452], ["O", 0.2559, 0.8056, 0.5055], ["O", 0.2174, 0.3211, 0.6803], ["O", 0.2296, 0.5012, 0.759], ["O", 0.6298, 0.742, 0.7901], ["O", 0.4424, 0.4957, 0.603], ["Hf", 0.5002, 0.9814, 0.6757], ["O", 0.8763, 0.6507, 0.6441], ["Hf", 0.0681, 0.5988, 0.7444], ["O", 0.1318, 0.7358, 0.6978], ["O", 0.045, 0.2452, 0.9459], ["O", 0.6164, 0.6254, 0.4732], ["O", 0.8316, 0.2312, 0.6769], ["Hf", 0.1385, 0.1263, 0.7852], ["Hf", 0.3193, 0.9106, 0.559], ["O", 0.7211, 0.5289, 0.9495], ["O", 0.6542, 0.1985, 0.6129], ["Hf", 0.5635, 0.5539, 0.6478], ["O", 0.0052, 0.4472, 0.5116], ["O", 0.164, 0.8218, 0.5904], ["O", 0.4786, 0.9881, 0.6033], ["Hf", 0.8019, 0.8023, 0.681], ["O", 0.4562, 0.5621, 0.8807], ["O", 0.8757, 0.3824, 0.9798], ["O", 0.5055, 0.6964, 0.9525], ["Hf", 0.6359, 0.38, 0.7974], ["O", 0.6458, 0.1336, 0.9774], ["O", 0.957, 0.7762, 0.9547], ["Hf", 0.5056, 0.6808, 0.746], ["O", 0.946, 0.8814, 0.6334], ["O", 0.3699, 0.8625, 0.9878], ["O", 0.2268, 0.6522, 0.8645], ["Hf", 0.2122, 0.8433, 0.8303], ["O", 0.0458, 0.232, 0.8367], ["Hf", 0.0314, 0.3029, 0.677], ["O", 0.2218, 0.0538, 0.5804], ["O", 0.2112, 0.0196, 0.9582], ["Hf", 0.4023, 0.3817, 0.9016], ["O", 0.6736, 0.9668, 0.5491], ["Mg", 0.3465, 0.6938, 0.9137], ["Mg", 0.0792, 0.7676, 0.5293], ["Hf", 0.0391, 0.6292, 0.8584], ["O", 0.9444, 0.0505, 0.7904], ["O", 0.6869, 0.4293, 0.6628], ["O", 0.8454, 0.9412, 0.7215], ["O", 0.1402, 0.6333, 0.9823], ["Hf", 0.8437, 0.1243, 0.7353], ["O", 0.5371, 0.3028, 0.8578], ["Hf", 0.0999, 0.4615, 0.5725], ["O", 0.0576, 0.8156, 0.8713], ["O", 0.6906, 0.5157, 0.8485], ["O", 0.3306, 0.8578, 0.8842], ["O", 0.6279, 0.0866, 0.7076], ["Hf", 0.0601, 0.7169, 0.6342], ["O", 0.1107, 0.6453, 0.4746], ["Hf", 0.6195, 0.257, 0.6808], ["O", 0.6543, 0.6686, 0.6013], ["Mg", 0.811, 0.5317, 0.7024], ["O", 0.4372, 0.2516, 0.6689], ["O", 0.7768, 0.9496, 0.949], ["O", 0.6557, 0.8867, 0.6484], ["O", 0.4386, 0.9902, 0.5126], ["O", 0.9843, 0.4668, 0.7068], ["O", 0.6541, 0.6763, 0.6956], ["Hf", 0.1242, 0.3115, 0.8892], ["O", 0.6779, 0.7938, 0.8871], ["Hf", 0.3251, 0.5571, 0.8166], ["O", 0.9707, 0.3721, 0.6151], ["O", 0.2887, 0.232, 0.9079], ["Hf", 0.3708, 0.3806, 0.5504], ["O", 0.5898, 0.1295, 0.4785], ["O", 0.7233, 0.2364, 0.5276], ["O", 0.2654, 0.4097, 0.8542], ["Hf", 0.817, 0.6138, 0.5742], ["O", 0.091, 0.1385, 0.6437], ["O", 0.4856, 0.0613, 0.9072], ["Mg", 0.8464, 0.4439, 0.9044], ["O", 0.7758, 0.447, 0.5666], ["O", 0.1335, 0.1225, 0.478], ["Hf", 0.8156, 0.2795, 0.5921], ["Hf", 0.281, 0.1839, 0.6309], ["O", 0.5033, 0.4427, 0.5099], ["O", 0.8415, 0.8225, 0.822], ["Hf", 0.5985, 0.8413, 0.5858], ["Hf", 0.8766, 0.8514, 0.8989], ["O", 0.3543, 0.7314, 0.7894], ["O", 0.2125, 0.321, 0.588], ["O", 0.7815, 0.7308, 0.5213], ["O", 0.5175, 0.3004, 0.9488], ["O", 0.4427, 0.8338, 0.7099], ["Mg", 0.255, 0.8769, 0.7134], ["O", 0.8854, 0.6982, 0.736], ["O", 0.9172, 0.1376, 0.5748], ["O", 0.3035, 0.4792, 0.9509], ["O", 0.4428, 0.5442, 0.6992], ["O", 0.7651, 0.2348, 0.7833], ["Hf", 0.0353, 0.0178, 0.5955], ["Hf", 0.3535, 0.3609, 0.7264], ["O", 0.7892, 0.273, 0.8872], ["O", 0.3031, 0.294, 0.4961], ["O", 0.0957, 0.7282, 0.7936], ["O", 0.2785, 0.2333, 0.7659], ["O", 0.2144, 0.0371, 0.8431], ["Mg", 0.3184, 0.625, 0.5917], ["Hf", 0.6221, 0.1737, 0.8974], ["O", 0.9298, 0.0211, 0.8856], ["O", 0.7322, 0.5013, 0.762], ["O", 0.424, 0.7683, 0.5814], ["O", 0.0001, 0.6442, 0.5678]]}, "structure_after_r2scan": {"lattice_angstrom": [[10.88, 0.0, 0.0], [0.0, 10.88, 0.0], [0.0, 0.0, 29.352]], "sites_fractional": [["Si", 0.0287, 0.0175, 0.47], ["Si", 0.2257, 0.2323, 0.4577], ["Si", 0.0254, 0.5184, 0.4638], ["Si", 0.2262, 0.7369, 0.4586], ["Si", 0.4951, 0.0163, 0.4624], ["Si", 0.7107, 0.2248, 0.4691], ["Si", 0.527, 0.5141, 0.4627], ["Si", 0.7325, 0.7225, 0.4664], ["Si", 0.1214, 0.3775, 0.4147], ["Si", 0.366, 0.1226, 0.4133], ["Si", 0.1192, 0.8795, 0.4149], ["Si", 0.3747, 0.6194, 0.42], ["Si", 0.6278, 0.3717, 0.4171], ["Si", 0.8696, 0.12, 0.4267], ["Si", 0.624, 0.8743, 0.4229], ["Si", 0.8729, 0.6194, 0.4189], ["Si", 0.9907, 0.247, 0.3731], ["Si", 0.2466, 0.9965, 0.3681], ["Si", 0.9951, 0.7478, 0.371], ["Si", 0.2511, 0.4996, 0.3703], ["Si", 0.4989, 0.2492, 0.3704], ["Si", 0.7495, 0.999, 0.3742], ["Si", 0.4988, 0.7503, 0.3732], ["Si", 0.7514, 0.497, 0.3705], ["Si", 0.125, 0.125, 0.3243], ["Si", 0.375, 0.375, 0.3243], ["Si", 0.125, 0.625, 0.3243], ["Si", 0.375, 0.875, 0.3243], ["Si", 0.625, 0.125, 0.3243], ["Si", 0.875, 0.375, 0.3243], ["Si", 0.625, 0.625, 0.3243], ["Si", 0.875, 0.875, 0.3243], ["Si", 0.0, 0.0, 0.278], ["Si", 0.25, 0.25, 0.278], ["Si", 0.0, 0.5, 0.278], ["Si", 0.25, 0.75, 0.278], ["Si", 0.5, 0.0, 0.278], ["Si", 0.75, 0.25, 0.278], ["Si", 0.5, 0.5, 0.278], ["Si", 0.75, 0.75, 0.278], ["Si", 0.125, 0.375, 0.2317], ["Si", 0.375, 0.125, 0.2317], ["Si", 0.125, 0.875, 0.2317], ["Si", 0.375, 0.625, 0.2317], ["Si", 0.625, 0.375, 0.2317], ["Si", 0.875, 0.125, 0.2317], ["Si", 0.625, 0.875, 0.2317], ["Si", 0.875, 0.625, 0.2317], ["Si", 0.0, 0.25, 0.1853], ["Si", 0.25, 0.0, 0.1853], ["Si", 0.0, 0.75, 0.1853], ["Si", 0.25, 0.5, 0.1853], ["Si", 0.5, 0.25, 0.1853], ["Si", 0.75, 0.0, 0.1853], ["Si", 0.5, 0.75, 0.1853], ["Si", 0.75, 0.5, 0.1853], ["Si", 0.125, 0.125, 0.139], ["Si", 0.375, 0.375, 0.139], ["Si", 0.125, 0.625, 0.139], ["Si", 0.375, 0.875, 0.139], ["Si", 0.625, 0.125, 0.139], ["Si", 0.875, 0.375, 0.139], ["Si", 0.625, 0.625, 0.139], ["Si", 0.875, 0.875, 0.139], ["Si", 0.9982, 0.0024, 0.091], ["Si", 0.2526, 0.2499, 0.0899], ["Si", 0.0003, 0.5002, 0.0925], ["Si", 0.2491, 0.7494, 0.0942], ["Si", 0.5007, 0.002, 0.0927], ["Si", 0.7553, 0.2469, 0.0917], ["Si", 0.5021, 0.4975, 0.0928], ["Si", 0.7507, 0.7518, 0.0907], ["Si", 0.1256, 0.3785, 0.0444], ["Si", 0.3841, 0.1267, 0.0426], ["Si", 0.1236, 0.8723, 0.0475], ["Si", 0.3756, 0.6237, 0.049], ["Si", 0.632, 0.3767, 0.0465], ["Si", 0.8798, 0.1279, 0.0406], ["Si", 0.626, 0.8822, 0.0449], ["Si", 0.8809, 0.6287, 0.0444], ["Si", 0.9836, 0.2814, 0.9952], ["Si", 0.2709, 0.9729, 0.0043], ["Si", 0.0284, 0.7302, 0.9976], ["Si", 0.2359, 0.5233, 0.0003], ["Si", 0.5381, 0.2357, 0.9977], ["Si", 0.7348, 0.0176, 0.9958], ["Si", 0.4783, 0.7685, 0.0044], ["Si", 0.7727, 0.4851, 0.0003], ["Hf", 0.5723, 0.1365, 0.5562], ["O", 0.0124, 0.2055, 0.7339], ["Mg", 0.6631, 0.9021, 0.8321], ["O", 0.4205, 0.2264, 0.5762], ["O", 0.2504, 0.54, 0.5441], ["O", 0.6927, 0.0745, 0.8513], ["O", 0.5253, 0.3428, 0.7373], ["O", 0.1387, 0.9444, 0.7682], ["O", 0.8616, 0.6562, 0.8797], ["O", 0.2964, 0.0279, 0.6733], ["O", 0.0217, 0.4751, 0.8957], ["O", 0.0134, 0.9509, 0.5201], ["Hf", 0.7865, 0.6579, 0.8084], ["O", 0.9553, 0.568, 0.8035], ["O", 0.4669, 0.5291, 0.7871], ["Hf", 0.6262, 0.6378, 0.904], ["Mg", 0.944, 0.8932, 0.7733], ["Hf", 0.3091, 0.0538, 0.9012], ["O", 0.1586, 0.5848, 0.6267], ["Hf", 0.8662, 0.1536, 0.8502], ["O", 0.248, 0.8098, 0.5075], ["O", 0.2173, 0.324, 0.6804], ["O", 0.223, 0.5013, 0.7574], ["O", 0.6293, 0.7614, 0.7904], ["O", 0.442, 0.5012, 0.6055], ["Hf", 0.4855, 0.0169, 0.6784], ["O", 0.8689, 0.6675, 0.6455], ["Hf", 0.058, 0.6108, 0.7441], ["O", 0.1228, 0.7482, 0.6988], ["O", 0.0453, 0.2515, 0.9464], ["O", 0.6189, 0.6277, 0.4755], ["O", 0.8246, 0.2531, 0.6804], ["Hf", 0.1223, 0.1312, 0.7871], ["Hf", 0.3086, 0.919, 0.5599], ["O", 0.7221, 0.5335, 0.95], ["O", 0.6566, 0.2204, 0.611], ["Hf", 0.5577, 0.5785, 0.6491], ["O", 0.0042, 0.4523, 0.5126], ["O", 0.1471, 0.8415, 0.5907], ["O", 0.4645, 0.0086, 0.6055], ["Hf", 0.7938, 0.8248, 0.6815], ["O", 0.4555, 0.5763, 0.8837], ["O", 0.8755, 0.3845, 0.9817], ["O", 0.5111, 0.7039, 0.9555], ["Hf", 0.6223, 0.4031, 0.7957], ["O", 0.6441, 0.136, 0.9763], ["O", 0.9735, 0.7779, 0.9503], ["Hf", 0.4991, 0.7093, 0.7471], ["O", 0.9335, 0.8966, 0.6336], ["O", 0.3655, 0.8607, 0.9872], ["O", 0.2276, 0.6652, 0.8731], ["Hf", 0.214, 0.8519, 0.832], ["O", 0.0436, 0.2399, 0.839], ["Hf", 0.0228, 0.3099, 0.6774], ["O", 0.2133, 0.067, 0.5781], ["O", 0.2156, 0.0277, 0.9578], ["Hf", 0.3981, 0.3984, 0.901], ["O", 0.6679, 0.9802, 0.5542], ["Mg", 0.3523, 0.7167, 0.9166], ["Mg", 0.0672, 0.7775, 0.5287], ["Hf", 0.0417, 0.6363, 0.8607], ["O", 0.9286, 0.0697, 0.7926], ["O", 0.6759, 0.4506, 0.6648], ["O", 0.8362, 0.96, 0.7229], ["O", 0.1403, 0.6331, 0.9839], ["Hf", 0.826, 0.1442, 0.7379], ["O", 0.532, 0.3193, 0.8567], ["Hf", 0.0955, 0.4733, 0.5738], ["O", 0.0505, 0.8263, 0.8637], ["O", 0.6887, 0.5271, 0.8493], ["O", 0.331, 0.8738, 0.8845], ["O", 0.6343, 0.1108, 0.7112], ["Hf", 0.0508, 0.7316, 0.6349], ["O", 0.1051, 0.6499, 0.4754], ["Hf", 0.6182, 0.274, 0.6797], ["O", 0.6487, 0.6926, 0.6017], ["Mg", 0.8039, 0.5508, 0.7023], ["O", 0.444, 0.2116, 0.6675], ["O", 0.7783, 0.9416, 0.9526], ["O", 0.6414, 0.9123, 0.6531], ["O", 0.4366, 0.9886, 0.5138], ["O", 0.9793, 0.4773, 0.7069], ["O", 0.6541, 0.6982, 0.6968], ["Hf", 0.1224, 0.3241, 0.8907], ["O", 0.6743, 0.8011, 0.887], ["Hf", 0.3069, 0.5801, 0.8156], ["O", 0.9657, 0.381, 0.6148], ["O", 0.2871, 0.244, 0.9053], ["Hf", 0.3661, 0.3919, 0.5503], ["O", 0.5867, 0.1329, 0.4796], ["O", 0.7217, 0.2506, 0.5245], ["O", 0.2588, 0.4283, 0.8544], ["Hf", 0.8098, 0.6344, 0.5737], ["O", 0.0808, 0.1504, 0.6422], ["O", 0.4843, 0.0711, 0.9048], ["Mg", 0.8393, 0.4562, 0.902], ["O", 0.7717, 0.4683, 0.5652], ["O", 0.1293, 0.1279, 0.4774], ["Hf", 0.8142, 0.2963, 0.5862], ["Hf", 0.2746, 0.1876, 0.6294], ["O", 0.5015, 0.4454, 0.5098], ["O", 0.8364, 0.8406, 0.8234], ["Hf", 0.5828, 0.8637, 0.5915], ["Hf", 0.8742, 0.8586, 0.8995], ["O", 0.361, 0.7558, 0.7942], ["O", 0.2091, 0.3336, 0.5895], ["O", 0.7924, 0.7406, 0.5173], ["O", 0.513, 0.3065, 0.9484], ["O", 0.4362, 0.8694, 0.7165], ["Mg", 0.2419, 0.8906, 0.7144], ["O", 0.8893, 0.7192, 0.7381], ["O", 0.913, 0.1504, 0.5722], ["O", 0.2982, 0.4736, 0.9533], ["O", 0.4332, 0.5904, 0.6973], ["O", 0.7492, 0.2593, 0.7848], ["Hf", 0.0274, 0.0287, 0.5941], ["Hf", 0.3324, 0.3668, 0.7311], ["O", 0.7845, 0.2836, 0.8906], ["O", 0.2941, 0.3021, 0.4975], ["O", 0.1406, 0.6923, 0.7987], ["O", 0.2664, 0.235, 0.7677], ["O", 0.2167, 0.0463, 0.8409], ["Mg", 0.3149, 0.6291, 0.5969], ["Hf", 0.6148, 0.1916, 0.8968], ["O", 0.9282, 0.0309, 0.8893], ["O", 0.7243, 0.523, 0.7623], ["O", 0.4088, 0.7821, 0.5887], ["O", 0.9941, 0.6546, 0.5693]]}, "definitions": "The barrier for holes is the channel's valence edge less the insulator's, and that for electrons is the insulator's conduction edge less the channel's. By our own rule, the glass's valence edge passes over one filled level for every 20 anions, which in oxides usually puts it 0.2 to 0.7 eV under the highest, and with nitrogen can put it further. Its conduction edge passes over up to as many empty levels that are spread over fewer than ten atoms.", "run_times": ["r²SCAN and HSE06 on the channel's crystal in our DFT code (8 atoms): 26 s on 16 vCPUs (Intel Xeon).", "melt, quench and vibrations of the glass with PET-MAD, 6 runs (98 atoms): 1,162 to 2,651 s each on 4 vCPUs (AMD EPYC, Intel Xeon).", "r²SCAN relaxation of the glass in our DFT code, 6 runs (98 atoms): 187 to 298 s each on 16 vCPUs (AMD EPYC).", "levels of the glass in our DFT code, once with HSE06 and twice with dielectric-dependent PBE0, 6 runs (98 atoms): 358 to 426 s each on 16 vCPUs (AMD EPYC).", "melt and quench of the insulator on the channel with PET-MAD, 10 runs (216 atoms): 717 to 1,215 s each on 16 vCPUs (AMD EPYC, Intel Xeon).", "r²SCAN relaxation of the stack in our DFT code, 10 runs (216 atoms): 126 to 201 s each on 16 vCPUs (AMD EPYC, Intel Xeon)."]}